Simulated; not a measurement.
{"material": "TiOs on Ge(110)", "family": "metallic compounds on silicon and germanium", "design": {"semiconductor": "Ge", "face": "(110)", "contact": "TiOs"}, "name": "TiOs on Ge(110)", "semiconductor": "Ge", "semiconductor_face": "(110)", "contact": "TiOs", "contact_structure": "relaxed from COD 1537945", "contact_space_group": "Pm-3m", "spin": "none, so any magnetic order is left out", "terminating_element": null, "segregated_element": null, "method": "Periodic cells of alternating semiconductor and contact, each with two interfaces and its own orientation of the contact, which takes the strain. The learned potential PET-MAD chose each cell's endings and arrangement. Our DFT code then relaxed all but the semiconductor's middle in r²SCAN (PAW, 480 eV). A barrier joins r²SCAN's Fermi level to the bulk's HSE06 band edges through the electrostatic potential in that middle, with spin–orbit coupling in the valence edge. It and the interface energy are means of the cell's two interfaces. The interface energy is against the bulk semiconductor and the strained contact, whose strain energy is the learned potential's, at the chemical potentials given, which are in the middle of any range that is left free, and against the pure element for any added atoms. That with no reservoir has each cell at the potentials that favour it least, of those that the two crystals allow. A relaxation has settled once its forces are under 0.12 eV/Å and the next step promises under 0.03 eV, or once they are under 0.35 eV/Å and two steps have gained under 0.03 eV.", "check_against_measurements": {"summary": "This method failed its comparison with measurements on such contacts. Against published barriers of 12 compound contacts on Si and Ge, half of them sputtered nitrides and most with one reading, it was 0.30 eV off (root mean square). The difference between two contacts was 0.36 eV off, which is worse than the 0.26 eV of predicting none, and had the right sign in only 7 of 18 pairs that differ by 0.2 eV or more. Three of the nitrides, including the worst miss, had an amorphous layer at the interface, which the calculation lacks, but it fails without them too. SiGe and interface energies are unchecked. So these values are this method's, and aren't known to be a real contact's.", "properties": {}}, "known_limit": "In the comparison with measurements, six of the seven contacts on Ge whose electron barriers were calculated under 0.35 eV measure 0.49 to 0.60 eV. So a low calculated electron barrier on Ge, or a high one for holes, is probably not a real contact's.", "notes": ["every interface is clean and at 0 K; the search lets the outer 3 to 4 Å of each crystal mix, which for a reactive metal can take up most or all of the contact, as that may be only 11 Å thick", "the search is short and can miss the lowest arrangement, and the barriers have no image lowering or band bending", "the k-mesh is shifted to leave out the zone's centre, so states at a band's very edge aren't sampled; a negative barrier means that the Fermi level lies in the band, and its size is rough", "VASP supplied the band edges' small steps from the k-mesh to the true extrema, and the spin–orbit shift"], "electron_barrier_eV": 0.54, "hole_barrier_eV": 0.11, "hse06_band_gap_eV": 0.65, "interface_energy_J_per_m2": 1.08, "interface_energy_with_no_reservoir_J_per_m2": 1.81, "values_are": "means over the cells", "cells_without_a_result": 0, "barrier_standard_error_eV": 0.08, "barrier_standard_error_is": "from the 0.14 eV by which such a contact's cells usually scatter", "chemical_potentials_against_the_elements_eV": {"Ge": 0.0, "Ti": -0.81, "Os": -0.81}, "cells": [{"contact_face": "(100)", "contact_strains_percent": [6.4, 0.3], "area_angstrom2": 91.1, "formula": "Ge102Os36Ti47", "electron_barrier_eV": 0.44, "hole_barrier_eV": 0.21, "interface_energy_J_per_m2": 1.0, "k_mesh": [4, 2, 1], "largest_force_eV_per_angstrom": 0.085, "relaxation_settled": true, "thickest_mixed_layer_angstrom": 1.2, "contact_atoms": 83, "contact_atoms_over_3.6_angstrom_from_the_semiconductors": 53, "structure_from_the_learned_potential": {"lattice_angstrom": [[4.013, 5.676, 0.0], [-12.04, 5.676, 0.0], [1.138, 2.06, 39.092]], "species": ["Ti", "Ti", "Ti", "Ti", "Ti", "Ti", "Ti", "Ti", "Ti", "Os", "Os", "Os", "Os", "Os", "Os", "Os", "Os", "Os", "Ti", "Ti", "Ti", "Ti", "Ti", "Ti", "Ti", "Ti", "Ti", "Ge", "Ge", "Ge", "Ge", "Ge", "Ge", "Ge", "Ge", "Ti", "Ge", "Ge", "Ge", "Ge", "Ge", "Ge", "Ge", "Ge", "Ge", "Ge", "Ge", "Ge", "Ge", "Ge", "Ge", "Ge", "Ge", "Ge", "Ge", "Ge", "Ge", "Ge", "Ge", "Ge", "Ge", "Ge", "Ge", "Ge", "Ge", "Ge", "Ge", "Ge", "Ge", "Ge", "Ge", "Ge", "Ge", "Ge", "Ge", "Ge", "Ge", "Ge", "Ge", "Ge", "Ge", "Ge", "Ge", "Ge", "Ge", "Ge", "Ge", "Ge", "Ge", "Ge", "Ge", "Ge", "Ge", "Ge", "Ge", "Ge", "Ge", "Ge", "Ge", "Ge", "Ge", "Ge", "Ge", "Ge", "Ge", "Ge", "Ge", "Ge", "Ge", "Ge", "Ge", "Ge", "Ge", "Ge", "Ge", "Ge", "Ge", "Ge", "Ge", "Ge", "Ge", "Ge", "Ti", "Ge", "Ge", "Ge", "Ge", "Ge", "Ge", "Ge", "Ge", "Ti", "Ti", "Ti", "Ti", "Ti", "Ti", "Ti", "Ti", "Ti", "Os", "Os", "Os", "Os", "Os", "Os", "Os", "Os", "Os", "Ti", "Ti", "Ti", "Ti", "Ti", "Ti", "Ti", "Ti", "Ti", "Os", "Os", "Os", "Os", "Os", "Os", "Os", "Os", "Os", "Ti", "Ti", "Ti", "Ti", "Ti", "Ti", "Ti", "Ti", "Ti", "Os", "Os", "Os", "Os", "Os", "Os", "Os", "Os", "Os"], "cartesian_positions_angstrom": [[-5.013, 9.3, -15.561], [0.784, 4.864, -15.534], [-8.136, 9.918, -15.529], [-2.793, 2.358, -15.527], [-5.911, 2.991, -15.516], [-8.581, 6.776, -15.494], [0.338, 1.719, -15.49], [-2.342, 5.507, -15.489], [-5.454, 6.144, -15.487], [-0.571, 6.758, -13.992], [2.568, 6.129, -13.996], [-7.217, 4.902, -13.992], [-10.359, 5.529, -13.985], [-6.806, 8.017, -13.988], [2.109, 2.965, -13.954], [-3.692, 7.394, -13.968], [-4.118, 4.258, -13.953], [-1.007, 3.6, -13.943], [-5.03, 9.347, -12.65], [0.831, 4.936, -12.54], [-8.066, 9.963, -12.508], [-2.84, 2.227, -12.514], [-6.041, 2.931, -12.477], [-8.601, 6.792, -12.356], [-2.271, 5.637, -12.365], [0.288, 1.536, -12.346], [-5.418, 6.184, -12.334], [-4.11, 4.043, -11.322], [-1.003, 3.589, -11.287], [2.065, 3.156, -11.238], [-7.312, 4.849, -11.181], [-6.708, 8.176, -11.134], [0.009, 5.675, -10.09], [-1.891, 7.254, -10.14], [-7.926, 11.198, -10.15], [-4.305, 8.393, -10.061], [-1.822, 1.461, -10.09], [-9.741, 6.733, -9.893], [-4.103, 5.905, -9.79], [-8.056, 4.429, -8.144], [-6.039, 8.42, -8.116], [-9.99, 8.462, -8.071], [0.037, 4.255, -8.031], [-7.994, 9.913, -8.031], [-2.045, 8.55, -8.005], [-1.977, 2.838, -8.029], [-4.008, 4.249, -7.992], [-6.02, 7.095, -6.02], [-2.007, 7.095, -6.02], [-10.033, 7.095, -6.02], [-2.007, 1.419, -6.02], [-8.027, 5.676, -6.02], [-4.013, 5.676, -6.02], [0.0, 0.0, -6.02], [0.0, 5.676, -6.02], [-8.027, 4.257, -4.013], [-4.013, 4.257, -4.013], [-8.027, 9.932, -4.013], [0.0, 4.257, -4.013], [-6.02, 8.514, -4.013], [-6.02, 2.838, -4.013], [2.007, 2.838, -4.013], [-2.007, 2.838, -4.013], [-6.02, 7.095, -2.007], [-2.007, 7.095, -2.007], [-10.033, 7.095, -2.007], [-2.007, 1.419, -2.007], [-8.027, 5.676, -2.007], [-4.013, 5.676, -2.007], [0.0, 0.0, -2.007], [0.0, 5.676, -2.007], [-8.027, 4.257, 0.0], [-4.013, 4.257, 0.0], [-8.027, 9.932, 0.0], [0.0, 4.257, 0.0], [-6.02, 8.514, 0.0], [-6.02, 2.838, 0.0], [2.007, 2.838, 0.0], [-2.007, 2.838, 0.0], [-6.02, 7.095, 2.007], [-2.007, 7.095, 2.007], [-10.033, 7.095, 2.007], [-2.007, 1.419, 2.007], [-8.027, 5.676, 2.007], [-4.013, 5.676, 2.007], [0.0, 0.0, 2.007], [0.0, 5.676, 2.007], [-8.027, 4.257, 4.013], [-4.013, 4.257, 4.013], [-8.027, 9.932, 4.013], [0.0, 4.257, 4.013], [-6.02, 8.514, 4.013], [-6.02, 2.838, 4.013], [2.007, 2.838, 4.013], [-2.007, 2.838, 4.013], [-6.02, 7.095, 6.02], [-2.007, 7.095, 6.02], [-10.033, 7.095, 6.02], [-2.007, 1.419, 6.02], [-8.027, 5.676, 6.02], [-4.013, 5.676, 6.02], [0.0, 0.0, 6.02], [0.0, 5.676, 6.02], [0.013, 4.24, 7.993], [-2.008, 2.851, 8.026], [-4.034, 4.253, 8.03], [-2.027, 8.508, 8.028], [-8.039, 4.265, 8.049], [-6.018, 8.494, 8.035], [-8.031, 9.913, 8.049], [-10.038, 8.475, 8.065], [0.008, 5.67, 9.97], [-1.961, 1.379, 9.999], [-2.034, 7.068, 10.026], [-4.052, 5.658, 10.048], [-8.054, 5.69, 10.061], [-6.057, 7.134, 10.088], [-10.019, 7.163, 10.156], [-8.005, 11.168, 10.178], [0.095, 4.032, 11.782], [-6.289, 8.864, 11.903], [-2.175, 8.448, 12.08], [0.297, 1.554, 12.097], [-2.116, 2.672, 12.131], [-4.016, 4.24, 12.107], [-8.104, 4.394, 12.162], [-9.321, 7.415, 13.145], [3.329, 5.064, 13.172], [-6.051, 6.767, 13.249], [-2.978, 6.328, 13.3], [0.12, 5.878, 13.328], [1.429, 3.735, 14.329], [-4.27, 8.388, 14.348], [-1.719, 4.278, 14.362], [-7.425, 8.803, 14.36], [-1.956, 1.309, 14.472], [-1.139, 7.708, 14.509], [-7.96, 5.634, 14.509], [-4.815, 4.989, 14.548], [-10.995, 6.239, 14.65], [-2.972, 6.328, 15.945], [0.136, 5.667, 15.953], [-6.092, 6.96, 15.96], [-0.291, 2.527, 15.963], [-5.663, 10.068, 15.99], [-9.217, 7.581, 15.992], [3.234, 5.017, 15.993], [-6.55, 3.793, 15.999], [-3.412, 3.164, 15.996], [1.468, 3.784, 17.486], [-4.321, 8.209, 17.492], [-1.642, 4.421, 17.488], [-7.443, 8.828, 17.499], [-2.086, 1.26, 17.515], [-1.19, 7.57, 17.526], [-7.887, 5.685, 17.532], [-4.767, 5.063, 17.537], [-11.01, 6.303, 17.562], [-5.658, 10.088, 19.033], [-6.098, 6.944, 19.015], [-6.546, 3.785, 19.032], [3.256, 5.039, 19.023], [-9.223, 7.572, 19.022], [0.14, 5.674, 19.011], [-0.304, 2.524, 19.022], [-2.977, 6.311, 19.013], [-3.423, 3.155, 19.028], [-7.442, 8.832, 20.548], [-7.886, 5.679, 20.542], [-4.319, 8.2, 20.55], [1.475, 3.787, 20.544], [-11.012, 6.309, 20.553], [-1.644, 4.418, 20.539], [-2.095, 1.262, 20.543], [-4.763, 5.049, 20.55], [-1.199, 7.569, 20.554], [-5.659, 10.086, 22.074], [-6.097, 6.944, 22.07], [-6.55, 3.783, 22.07], [3.258, 5.039, 22.08], [-9.222, 7.571, 22.063], [0.137, 5.672, 22.08], [-0.307, 2.522, 22.062], [-2.981, 6.308, 22.082], [-3.43, 3.152, 22.067]]}, "structure_relaxed_in_r2scan": {"lattice_angstrom": [[4.013, 5.676, 0.0], [-12.04, 5.676, 0.0], [1.153, 2.068, 39.013]], "species": ["Ti", "Ti", "Ti", "Ti", "Ti", "Ti", "Ti", "Ti", "Ti", "Os", "Os", "Os", "Os", "Os", "Os", "Os", "Os", "Os", "Ti", "Ti", "Ti", "Ti", "Ti", "Ti", "Ti", "Ti", "Ti", "Ge", "Ge", "Ge", "Ge", "Ge", "Ge", "Ge", "Ge", "Ti", "Ge", "Ge", "Ge", "Ge", "Ge", "Ge", "Ge", "Ge", "Ge", "Ge", "Ge", "Ge", "Ge", "Ge", "Ge", "Ge", "Ge", "Ge", "Ge", "Ge", "Ge", "Ge", "Ge", "Ge", "Ge", "Ge", "Ge", "Ge", "Ge", "Ge", "Ge", "Ge", "Ge", "Ge", "Ge", "Ge", "Ge", "Ge", "Ge", "Ge", "Ge", "Ge", "Ge", "Ge", "Ge", "Ge", "Ge", "Ge", "Ge", "Ge", "Ge", "Ge", "Ge", "Ge", "Ge", "Ge", "Ge", "Ge", "Ge", "Ge", "Ge", "Ge", "Ge", "Ge", "Ge", "Ge", "Ge", "Ge", "Ge", "Ge", "Ge", "Ge", "Ge", "Ge", "Ge", "Ge", "Ge", "Ge", "Ge", "Ge", "Ge", "Ge", "Ge", "Ge", "Ge", "Ge", "Ti", "Ge", "Ge", "Ge", "Ge", "Ge", "Ge", "Ge", "Ge", "Ti", "Ti", "Ti", "Ti", "Ti", "Ti", "Ti", "Ti", "Ti", "Os", "Os", "Os", "Os", "Os", "Os", "Os", "Os", "Os", "Ti", "Ti", "Ti", "Ti", "Ti", "Ti", "Ti", "Ti", "Ti", "Os", "Os", "Os", "Os", "Os", "Os", "Os", "Os", "Os", "Ti", "Ti", "Ti", "Ti", "Ti", "Ti", "Ti", "Ti", "Ti", "Os", "Os", "Os", "Os", "Os", "Os", "Os", "Os", "Os"], "cartesian_positions_angstrom": [[-5.021, 9.29, -15.519], [0.778, 4.855, -15.508], [-8.142, 9.906, -15.487], [-2.803, 2.361, -15.502], [-5.919, 2.99, -15.475], [-8.585, 6.765, -15.456], [0.332, 1.722, -15.458], [-2.35, 5.492, -15.447], [-5.465, 6.136, -15.45], [-0.573, 6.751, -13.955], [2.562, 6.134, -13.966], [-7.23, 4.892, -13.961], [-10.387, 5.533, -13.956], [-6.802, 8.013, -13.954], [2.1, 2.953, -13.936], [-3.684, 7.384, -13.929], [-4.123, 4.268, -13.934], [-1.014, 3.595, -13.932], [-5.059, 9.365, -12.618], [0.825, 4.92, -12.555], [-8.079, 9.97, -12.47], [-2.822, 2.228, -12.53], [-6.031, 2.924, -12.46], [-8.612, 6.788, -12.352], [-2.295, 5.645, -12.308], [0.288, 1.514, -12.303], [-5.426, 6.19, -12.31], [-4.096, 4.015, -11.3], [-1.0, 3.579, -11.262], [2.049, 3.155, -11.194], [-7.347, 4.861, -11.143], [-6.732, 8.19, -11.096], [0.018, 5.629, -10.084], [-1.821, 7.267, -10.097], [-7.923, 11.195, -10.111], [-4.255, 8.341, -10.064], [-1.798, 1.462, -10.083], [-9.745, 6.709, -9.88], [-4.069, 5.876, -9.788], [-8.032, 4.458, -8.207], [-6.043, 8.42, -8.153], [-9.991, 8.465, -8.08], [0.036, 4.248, -8.008], [-7.994, 9.917, -8.012], [-2.054, 8.554, -7.986], [-1.972, 2.831, -8.025], [-4.001, 4.235, -7.985], [-6.02, 7.095, -6.02], [-2.007, 7.095, -6.02], [-10.033, 7.095, -6.02], [-2.007, 1.419, -6.02], [-8.027, 5.676, -6.02], [-4.013, 5.676, -6.02], [0.0, 0.0, -6.02], [0.0, 5.676, -6.02], [-8.027, 4.257, -4.013], [-4.013, 4.257, -4.013], [-8.027, 9.932, -4.013], [0.0, 4.257, -4.013], [-6.02, 8.514, -4.013], [-6.02, 2.838, -4.013], [2.007, 2.838, -4.013], [-2.007, 2.838, -4.013], [-6.02, 7.095, -2.007], [-2.007, 7.095, -2.007], [-10.033, 7.095, -2.007], [-2.007, 1.419, -2.007], [-8.027, 5.676, -2.007], [-4.013, 5.676, -2.007], [0.0, 0.0, -2.007], [0.0, 5.676, -2.007], [-8.027, 4.257, 0.0], [-4.013, 4.257, 0.0], [-8.027, 9.932, 0.0], [0.0, 4.257, 0.0], [-6.02, 8.514, 0.0], [-6.02, 2.838, 0.0], [2.007, 2.838, 0.0], [-2.007, 2.838, 0.0], [-6.02, 7.095, 2.007], [-2.007, 7.095, 2.007], [-10.033, 7.095, 2.007], [-2.007, 1.419, 2.007], [-8.027, 5.676, 2.007], [-4.013, 5.676, 2.007], [0.0, 0.0, 2.007], [0.0, 5.676, 2.007], [-8.027, 4.257, 4.013], [-4.013, 4.257, 4.013], [-8.027, 9.932, 4.013], [0.0, 4.257, 4.013], [-6.02, 8.514, 4.013], [-6.02, 2.838, 4.013], [2.007, 2.838, 4.013], [-2.007, 2.838, 4.013], [-6.02, 7.095, 6.02], [-2.007, 7.095, 6.02], [-10.033, 7.095, 6.02], [-2.007, 1.419, 6.02], [-8.027, 5.676, 6.02], [-4.013, 5.676, 6.02], [0.0, 0.0, 6.02], [0.0, 5.676, 6.02], [0.022, 4.238, 7.993], [-2.005, 2.852, 8.023], [-4.035, 4.242, 8.014], [-2.022, 8.506, 8.016], [-8.037, 4.254, 8.032], [-6.013, 8.487, 8.043], [-8.018, 9.922, 8.061], [-10.025, 8.472, 8.089], [-0.002, 5.68, 9.968], [-1.957, 1.382, 9.99], [-2.042, 7.072, 10.015], [-4.049, 5.65, 10.02], [-8.045, 5.673, 10.036], [-6.048, 7.123, 10.104], [-10.001, 7.155, 10.204], [-8.028, 11.15, 10.236], [0.072, 4.054, 11.79], [-6.288, 8.884, 11.899], [-2.209, 8.439, 12.072], [0.249, 1.594, 12.101], [-2.182, 2.658, 12.111], [-4.035, 4.279, 12.112], [-8.109, 4.392, 12.13], [-9.306, 7.409, 13.122], [3.356, 5.06, 13.156], [-6.042, 6.766, 13.213], [-2.982, 6.342, 13.277], [0.108, 5.907, 13.314], [1.436, 3.733, 14.329], [-4.277, 8.404, 14.324], [-1.694, 4.277, 14.324], [-7.42, 8.811, 14.371], [-1.971, 1.32, 14.479], [-1.16, 7.705, 14.54], [-7.954, 5.625, 14.487], [-4.808, 5.014, 14.579], [-10.974, 6.231, 14.639], [-2.97, 6.335, 15.951], [0.134, 5.656, 15.952], [-6.09, 6.971, 15.957], [-0.306, 2.537, 15.95], [-5.642, 10.064, 15.976], [-9.229, 7.585, 15.974], [3.239, 5.029, 15.982], [-6.548, 3.79, 15.984], [-3.414, 3.173, 15.975], [1.474, 3.786, 17.471], [-4.32, 8.202, 17.479], [-1.638, 4.432, 17.466], [-7.444, 8.833, 17.478], [-2.084, 1.257, 17.496], [-1.185, 7.564, 17.52], [-7.887, 5.692, 17.507], [-4.766, 5.069, 17.528], [-11.008, 6.307, 17.541], [-5.657, 10.092, 19.009], [-6.099, 6.946, 18.997], [-6.546, 3.791, 19.006], [3.257, 5.042, 19.002], [-9.223, 7.574, 18.997], [0.142, 5.679, 18.993], [-0.306, 2.528, 18.993], [-2.976, 6.315, 18.997], [-3.421, 3.159, 18.999], [-7.439, 8.832, 20.518], [-7.886, 5.684, 20.511], [-4.31, 8.204, 20.522], [1.472, 3.786, 20.514], [-11.005, 6.306, 20.524], [-1.648, 4.418, 20.502], [-2.085, 1.262, 20.51], [-4.765, 5.052, 20.525], [-1.19, 7.572, 20.532], [-5.655, 10.091, 22.039], [-6.095, 6.947, 22.034], [-6.545, 3.786, 22.042], [3.261, 5.044, 22.039], [-9.22, 7.573, 22.027], [0.14, 5.676, 22.038], [-0.305, 2.523, 22.028], [-2.979, 6.312, 22.042], [-3.429, 3.156, 22.035]]}}, {"contact_face": "(100)", "contact_strains_percent": [3.0, -2.9], "area_angstrom2": 113.9, "formula": "Ge119Os48Ti60", "electron_barrier_eV": 0.58, "hole_barrier_eV": 0.07, "interface_energy_J_per_m2": 1.29, "depth_of_the_deepest_atom_whose_bonding_differs_from_the_bulks_angstrom": 3.9, "k_mesh": [4, 2, 1], "largest_force_eV_per_angstrom": 0.081, "relaxation_settled": true, "thickest_mixed_layer_angstrom": 0.0, "contact_atoms": 108, "contact_atoms_over_3.6_angstrom_from_the_semiconductors": 62, "structure_from_the_learned_potential": {"lattice_angstrom": [[-8.027, 5.676, 0.0], [-4.013, -11.351, 0.0], [-1.887, -2.74, 37.161]], "species": ["Ti", "Ti", "Ti", "Ti", "Ti", "Ti", "Ti", "Ti", "Ti", "Ti", "Ti", "Ti", "Os", "Os", "Os", "Os", "Os", "Os", "Os", "Os", "Os", "Os", "Os", "Os", "Ti", "Ti", "Ti", "Ti", "Ti", "Ti", "Ti", "Ti", "Ti", "Ti", "Ti", "Ti", "Ge", "Ge", "Ge", "Ge", "Ge", "Ge", "Ge", "Ge", "Ge", "Ge", "Ge", "Ge", "Ge", "Ge", "Ge", "Ge", "Ge", "Ge", "Ge", "Ge", "Ge", "Ge", "Ge", "Ge", "Ge", "Ge", "Ge", "Ge", "Ge", "Ge", "Ge", "Ge", "Ge", "Ge", "Ge", "Ge", "Ge", "Ge", "Ge", "Ge", "Ge", "Ge", "Ge", "Ge", "Ge", "Ge", "Ge", "Ge", "Ge", "Ge", "Ge", "Ge", "Ge", "Ge", "Ge", "Ge", "Ge", "Ge", "Ge", "Ge", "Ge", "Ge", "Ge", "Ge", "Ge", "Ge", "Ge", "Ge", "Ge", "Ge", "Ge", "Ge", "Ge", "Ge", "Ge", "Ge", "Ge", "Ge", "Ge", "Ge", "Ge", "Ge", "Ge", "Ge", "Ge", "Ge", "Ge", "Ge", "Ge", "Ge", "Ge", "Ge", "Ge", "Ge", "Ge", "Ge", "Ge", "Ge", "Ge", "Ge", "Ge", "Ge", "Ge", "Ge", "Ge", "Ge", "Ge", "Ge", "Ge", "Ge", "Ge", "Ge", "Ge", "Ge", "Ge", "Ge", "Ge", "Ge", "Ge", "Ti", "Ti", "Ti", "Ti", "Ti", "Ti", "Ti", "Ti", "Ti", "Ti", "Ti", "Ti", "Os", "Os", "Os", "Os", "Os", "Os", "Os", "Os", "Os", "Os", "Os", "Os", "Ti", "Ti", "Ti", "Ti", "Ti", "Ti", "Ti", "Ti", "Ti", "Ti", "Ti", "Ti", "Os", "Os", "Os", "Os", "Os", "Os", "Os", "Os", "Os", "Os", "Os", "Os", "Ti", "Ti", "Ti", "Ti", "Ti", "Ti", "Ti", "Ti", "Ti", "Ti", "Ti", "Ti", "Os", "Os", "Os", "Os", "Os", "Os", "Os", "Os", "Os", "Os", "Os", "Os"], "cartesian_positions_angstrom": [[-7.814, -4.62, -15.466], [-6.797, -1.795, -15.474], [-4.793, 3.88, -15.484], [-3.767, -2.743, -15.446], [-5.775, 1.03, -15.471], [-4.792, -5.571, -15.46], [-1.793, -6.516, -15.448], [-2.794, -9.349, -15.42], [-2.764, 0.091, -15.391], [-5.793, -8.418, -15.413], [0.218, -0.84, -15.42], [-0.77, -3.687, -15.46], [-5.793, -3.683, -13.948], [-6.799, -6.501, -13.942], [-7.797, 0.074, -13.953], [-4.772, -0.882, -13.878], [-6.792, 2.912, -13.936], [-8.818, -2.713, -13.862], [-9.815, -5.553, -13.859], [-2.788, -4.637, -13.924], [-3.808, -7.435, -13.875], [-3.781, 1.961, -13.846], [-0.774, 1.051, -13.788], [-1.754, -1.825, -13.829], [-8.814, -7.487, -12.492], [-3.784, -2.851, -12.324], [-2.808, 0.057, -12.237], [-7.68, -4.598, -12.367], [-6.797, -1.814, -12.377], [-5.887, 0.932, -12.387], [-2.773, -9.24, -12.325], [-1.863, -6.397, -12.279], [-4.851, -5.465, -12.271], [-5.875, -8.205, -12.282], [-7.72, 4.707, -12.295], [-8.685, 1.834, -12.32], [-1.724, -1.938, -11.02], [-4.05, 2.074, -10.935], [-0.764, 1.181, -11.035], [-9.572, -5.645, -11.0], [-3.87, -7.211, -10.669], [-8.771, -2.683, -10.948], [-2.6, -4.408, -10.315], [-4.87, -0.962, -10.809], [-6.635, 2.732, -10.606], [-7.067, -6.419, -10.468], [-5.776, -3.643, -10.475], [-7.883, -0.099, -10.398], [-2.656, 0.765, -9.394], [-11.119, -4.971, -9.283], [-10.037, -2.938, -8.074], [-4.021, -1.294, -8.15], [-2.092, -2.914, -8.166], [-6.026, -8.583, -7.982], [-3.999, -7.185, -8.091], [-6.02, 2.924, -8.088], [-8.015, -1.356, -8.127], [-5.996, -2.818, -8.077], [-7.935, -7.05, -8.086], [-8.038, 4.337, -8.042], [-6.02, -4.257, -6.02], [-6.02, 1.419, -6.02], [-2.007, -4.257, -6.02], [-2.007, 1.419, -6.02], [-10.033, -4.257, -6.02], [-4.013, 0.0, -6.02], [-8.027, -5.676, -6.02], [0.0, 0.0, -6.02], [-4.013, -5.676, -6.02], [-8.027, 0.0, -6.02], [-4.013, -1.419, -4.013], [-8.027, -7.095, -4.013], [-8.027, 4.257, -4.013], [-4.013, -7.095, -4.013], [-8.027, -1.419, -4.013], [-6.02, -8.514, -4.013], [-6.02, -2.838, -4.013], [-10.033, -2.838, -4.013], [-2.007, -2.838, -4.013], [-6.02, 2.838, -4.013], [-2.007, 1.419, -2.007], [-6.02, -4.257, -2.007], [-10.033, -4.257, -2.007], [-2.007, -4.257, -2.007], [-6.02, 1.419, -2.007], [-4.013, -5.676, -2.007], [-4.013, 0.0, -2.007], [-8.027, 0.0, -2.007], [0.0, 0.0, -2.007], [-8.027, -5.676, -2.007], [-4.013, -7.095, 0.0], [-4.013, -1.419, 0.0], [-8.027, -1.419, 0.0], [-8.027, 4.257, 0.0], [-8.027, -7.095, 0.0], [-2.007, -2.838, 0.0], [-6.02, -8.514, 0.0], [-6.02, 2.838, 0.0], [-10.033, -2.838, 0.0], [-6.02, -2.838, 0.0], [-2.007, -4.257, 2.007], [-2.007, 1.419, 2.007], [-6.02, 1.419, 2.007], [-10.033, -4.257, 2.007], [-6.02, -4.257, 2.007], [0.0, 0.0, 2.007], [-4.013, -5.676, 2.007], [-8.027, -5.676, 2.007], [-8.027, 0.0, 2.007], [-4.013, 0.0, 2.007], [-8.027, 4.257, 4.013], [-4.013, -7.095, 4.013], [-8.027, -7.095, 4.013], [-8.027, -1.419, 4.013], [-4.013, -1.419, 4.013], [-10.033, -2.838, 4.013], [-2.007, -2.838, 4.013], [-6.02, -2.838, 4.013], [-6.02, 2.838, 4.013], [-6.02, -8.514, 4.013], [-10.033, -4.257, 6.02], [-2.007, -4.257, 6.02], [-6.02, -4.257, 6.02], [-6.02, 1.419, 6.02], [-2.007, 1.419, 6.02], [-8.027, 0.0, 6.02], [0.0, 0.0, 6.02], [-4.013, 0.0, 6.02], [-8.027, -5.676, 6.02], [-4.013, -5.676, 6.02], [-7.957, -1.41, 7.971], [-8.024, 4.175, 8.021], [-6.01, -8.376, 7.886], [-6.049, -2.932, 8.055], [-3.922, -6.996, 8.143], [-4.077, -1.438, 8.099], [-8.029, -7.017, 8.083], [-2.045, -2.904, 8.074], [-9.985, -2.831, 8.166], [-5.961, 2.705, 8.195], [-2.382, -5.061, 9.383], [-7.044, 0.484, 9.392], [-0.674, -0.102, 9.959], [-6.015, -9.417, 10.111], [-6.455, -3.548, 10.522], [-7.594, -6.311, 10.532], [-5.031, -0.667, 10.372], [-4.739, -7.143, 10.701], [-2.614, -1.644, 11.144], [-9.679, -2.81, 10.794], [-4.656, 2.148, 10.66], [-8.717, 0.053, 11.174], [-3.934, -4.408, 11.128], [-10.501, -5.427, 11.034], [-7.613, 3.006, 11.231], [-3.788, -9.19, 12.371], [-7.632, -1.885, 12.397], [-10.789, -0.849, 12.412], [-6.68, -8.249, 12.388], [-5.796, -5.476, 12.485], [-3.613, 0.348, 12.47], [-8.647, 4.971, 12.512], [-8.551, -4.551, 12.44], [-9.546, -7.416, 12.44], [-4.784, -2.446, 12.482], [-9.709, 2.082, 12.469], [-6.548, 0.992, 12.368], [-10.663, -5.469, 13.934], [-9.695, -2.656, 13.964], [-4.656, 2.09, 14.03], [-5.664, -10.178, 14.001], [-7.647, 3.007, 13.966], [-8.676, 0.169, 13.942], [-3.694, -4.518, 13.947], [-4.688, -7.359, 14.0], [-2.66, -1.669, 13.985], [-7.669, -6.427, 14.057], [-6.681, -3.586, 14.064], [-5.672, -0.732, 14.052], [-11.694, -3.59, 15.527], [-8.67, 4.929, 15.552], [-10.689, -0.745, 15.524], [-9.693, -7.374, 15.551], [-6.668, -8.315, 15.568], [-8.7, -4.533, 15.56], [-7.695, -1.695, 15.549], [-3.647, 0.21, 15.576], [-9.681, 2.088, 15.533], [-6.681, 1.134, 15.537], [-5.67, -5.466, 15.58], [-4.66, -2.621, 15.57], [-6.671, -3.584, 17.102], [-3.658, -4.529, 17.073], [-8.686, 0.196, 17.062], [-7.68, -6.425, 17.095], [-4.662, -7.368, 17.078], [-9.692, -2.641, 17.065], [-4.668, 2.088, 17.094], [-5.663, -10.21, 17.095], [-10.691, -5.481, 17.069], [-5.667, -0.748, 17.108], [-2.653, -1.695, 17.088], [-7.68, 3.031, 17.075], [-5.667, -5.474, 18.64], [-10.685, -0.746, 18.619], [-7.675, -1.694, 18.627], [-6.676, -8.316, 18.635], [-11.694, -3.586, 18.624], [-8.684, -4.531, 18.626], [-3.664, 0.195, 18.653], [-8.685, 4.926, 18.642], [-9.692, -7.371, 18.628], [-4.662, -2.639, 18.654], [-9.685, 2.092, 18.634], [-6.679, 1.143, 18.625], [-6.662, -3.591, 20.193], [-3.657, -4.531, 20.197], [-8.68, 0.196, 20.168], [-7.678, -6.424, 20.17], [-4.663, -7.371, 20.169], [-9.684, -2.645, 20.159], [-4.672, 2.087, 20.177], [-5.673, -10.211, 20.193], [-10.698, -5.478, 20.184], [-5.661, -0.757, 20.206], [-2.66, -1.696, 20.217], [-7.688, 3.038, 20.193]]}, "structure_relaxed_in_r2scan": {"lattice_angstrom": [[-8.027, 5.676, 0.0], [-4.013, -11.351, 0.0], [-1.725, -2.598, 36.958]], "species": ["Ti", "Ti", "Ti", "Ti", "Ti", "Ti", "Ti", "Ti", "Ti", "Ti", "Ti", "Ti", "Os", "Os", "Os", "Os", "Os", "Os", "Os", "Os", "Os", "Os", "Os", "Os", "Ti", "Ti", "Ti", "Ti", "Ti", "Ti", "Ti", "Ti", "Ti", "Ti", "Ti", "Ti", "Ge", "Ge", "Ge", "Ge", "Ge", "Ge", "Ge", "Ge", "Ge", "Ge", "Ge", "Ge", "Ge", "Ge", "Ge", "Ge", "Ge", "Ge", "Ge", "Ge", "Ge", "Ge", "Ge", "Ge", "Ge", "Ge", "Ge", "Ge", "Ge", "Ge", "Ge", "Ge", "Ge", "Ge", "Ge", "Ge", "Ge", "Ge", "Ge", "Ge", "Ge", "Ge", "Ge", "Ge", "Ge", "Ge", "Ge", "Ge", "Ge", "Ge", "Ge", "Ge", "Ge", "Ge", "Ge", "Ge", "Ge", "Ge", "Ge", "Ge", "Ge", "Ge", "Ge", "Ge", "Ge", "Ge", "Ge", "Ge", "Ge", "Ge", "Ge", "Ge", "Ge", "Ge", "Ge", "Ge", "Ge", "Ge", "Ge", "Ge", "Ge", "Ge", "Ge", "Ge", "Ge", "Ge", "Ge", "Ge", "Ge", "Ge", "Ge", "Ge", "Ge", "Ge", "Ge", "Ge", "Ge", "Ge", "Ge", "Ge", "Ge", "Ge", "Ge", "Ge", "Ge", "Ge", "Ge", "Ge", "Ge", "Ge", "Ge", "Ge", "Ge", "Ge", "Ge", "Ge", "Ge", "Ge", "Ge", "Ti", "Ti", "Ti", "Ti", "Ti", "Ti", "Ti", "Ti", "Ti", "Ti", "Ti", "Ti", "Os", "Os", "Os", "Os", "Os", "Os", "Os", "Os", "Os", "Os", "Os", "Os", "Ti", "Ti", "Ti", "Ti", "Ti", "Ti", "Ti", "Ti", "Ti", "Ti", "Ti", "Ti", "Os", "Os", "Os", "Os", "Os", "Os", "Os", "Os", "Os", "Os", "Os", "Os", "Ti", "Ti", "Ti", "Ti", "Ti", "Ti", "Ti", "Ti", "Ti", "Ti", "Ti", "Ti", "Os", "Os", "Os", "Os", "Os", "Os", "Os", "Os", "Os", "Os", "Os", "Os"], "cartesian_positions_angstrom": [[-7.927, -4.766, -15.366], [-6.917, -1.936, -15.371], [-4.907, 3.737, -15.37], [-3.889, -2.882, -15.35], [-5.901, 0.891, -15.358], [-4.908, -5.712, -15.361], [-1.912, -6.654, -15.356], [-2.914, -9.494, -15.33], [-2.882, -0.053, -15.297], [-5.908, -8.559, -15.32], [0.104, -0.988, -15.309], [-0.896, -3.829, -15.346], [-5.925, -3.817, -13.844], [-6.92, -6.641, -13.828], [-7.925, -0.062, -13.84], [-4.906, -1.018, -13.791], [-6.908, 2.764, -13.815], [-8.934, -2.857, -13.802], [-9.93, -5.703, -13.773], [-2.911, -4.774, -13.81], [-3.926, -7.577, -13.79], [-3.891, 1.822, -13.758], [-0.888, 0.906, -13.722], [-1.875, -1.967, -13.745], [-8.917, -7.63, -12.411], [-3.919, -2.946, -12.274], [-2.892, -0.09, -12.18], [-7.849, -4.689, -12.297], [-6.945, -1.951, -12.273], [-5.978, 0.774, -12.302], [-2.893, -9.397, -12.291], [-1.955, -6.578, -12.239], [-4.986, -5.632, -12.235], [-5.957, -8.407, -12.224], [-7.869, 4.579, -12.201], [-8.812, 1.733, -12.227], [-1.879, -2.07, -10.816], [-4.152, 1.902, -10.808], [-0.84, 1.042, -10.891], [-9.697, -5.77, -10.876], [-3.947, -7.36, -10.615], [-8.972, -2.883, -10.678], [-2.807, -4.594, -10.292], [-4.953, -1.045, -10.635], [-6.722, 2.642, -10.532], [-7.126, -6.575, -10.487], [-5.878, -3.742, -10.433], [-7.972, -0.206, -10.377], [-2.693, 0.8, -9.234], [-11.223, -5.114, -9.152], [-9.925, -2.929, -8.11], [-4.114, -1.348, -8.106], [-2.137, -2.876, -8.193], [-6.021, -8.536, -7.919], [-3.944, -7.244, -8.086], [-6.032, 2.894, -8.076], [-7.977, -1.329, -8.054], [-6.049, -2.882, -8.05], [-7.946, -7.061, -8.073], [-8.074, 4.236, -7.944], [-6.02, -4.257, -6.02], [-6.02, 1.419, -6.02], [-2.007, -4.257, -6.02], [-2.007, 1.419, -6.02], [-10.033, -4.257, -6.02], [-4.013, 0.0, -6.02], [-8.027, -5.676, -6.02], [0.0, 0.0, -6.02], [-4.013, -5.676, -6.02], [-8.027, 0.0, -6.02], [-4.013, -1.419, -4.013], [-8.027, -7.095, -4.013], [-8.027, 4.257, -4.013], [-4.013, -7.095, -4.013], [-8.027, -1.419, -4.013], [-6.02, -8.514, -4.013], [-6.02, -2.838, -4.013], [-10.033, -2.838, -4.013], [-2.007, -2.838, -4.013], [-6.02, 2.838, -4.013], [-2.007, 1.419, -2.007], [-6.02, -4.257, -2.007], [-10.033, -4.257, -2.007], [-2.007, -4.257, -2.007], [-6.02, 1.419, -2.007], [-4.013, -5.676, -2.007], [-4.013, 0.0, -2.007], [-8.027, 0.0, -2.007], [0.0, 0.0, -2.007], [-8.027, -5.676, -2.007], [-4.013, -7.095, 0.0], [-4.013, -1.419, 0.0], [-8.027, -1.419, 0.0], [-8.027, 4.257, 0.0], [-8.027, -7.095, 0.0], [-2.007, -2.838, 0.0], [-6.02, -8.514, 0.0], [-6.02, 2.838, 0.0], [-10.033, -2.838, 0.0], [-6.02, -2.838, 0.0], [-2.007, -4.257, 2.007], [-2.007, 1.419, 2.007], [-6.02, 1.419, 2.007], [-10.033, -4.257, 2.007], [-6.02, -4.257, 2.007], [0.0, 0.0, 2.007], [-4.013, -5.676, 2.007], [-8.027, -5.676, 2.007], [-8.027, 0.0, 2.007], [-4.013, 0.0, 2.007], [-8.027, 4.257, 4.013], [-4.013, -7.095, 4.013], [-8.027, -7.095, 4.013], [-8.027, -1.419, 4.013], [-4.013, -1.419, 4.013], [-10.033, -2.838, 4.013], [-2.007, -2.838, 4.013], [-6.02, -2.838, 4.013], [-6.02, 2.838, 4.013], [-6.02, -8.514, 4.013], [-10.033, -4.257, 6.02], [-2.007, -4.257, 6.02], [-6.02, -4.257, 6.02], [-6.02, 1.419, 6.02], [-2.007, 1.419, 6.02], [-8.027, 0.0, 6.02], [0.0, 0.0, 6.02], [-4.013, 0.0, 6.02], [-8.027, -5.676, 6.02], [-4.013, -5.676, 6.02], [-7.948, -1.462, 7.913], [-8.02, 4.163, 8.001], [-6.074, -8.385, 7.868], [-6.061, -2.981, 8.07], [-3.986, -7.061, 8.111], [-4.105, -1.462, 8.066], [-8.04, -6.973, 8.082], [-2.059, -2.864, 8.06], [-9.995, -2.801, 8.154], [-5.924, 2.742, 8.164], [-2.4, -5.048, 9.223], [-7.021, 0.39, 9.32], [-0.567, -0.07, 9.928], [-6.008, -9.466, 10.068], [-6.481, -3.552, 10.541], [-7.626, -6.372, 10.548], [-4.994, -0.631, 10.31], [-4.65, -7.194, 10.667], [-2.58, -1.695, 11.047], [-9.642, -2.796, 10.704], [-4.656, 2.107, 10.537], [-8.71, 0.151, 11.04], [-3.901, -4.455, 11.008], [-10.371, -5.438, 10.863], [-7.648, 2.975, 11.148], [-3.717, -9.243, 12.329], [-7.595, -1.798, 12.312], [-10.683, -0.84, 12.382], [-6.638, -8.267, 12.359], [-5.742, -5.502, 12.424], [-3.554, 0.318, 12.405], [-8.609, 4.953, 12.462], [-8.522, -4.52, 12.415], [-9.549, -7.433, 12.37], [-4.737, -2.492, 12.429], [-9.694, 2.078, 12.469], [-6.528, 1.026, 12.376], [-10.616, -5.476, 13.869], [-9.636, -2.655, 13.898], [-4.606, 2.084, 13.938], [-5.614, -10.19, 13.923], [-7.61, 3.007, 13.922], [-8.632, 0.173, 13.898], [-3.662, -4.534, 13.897], [-4.634, -7.378, 13.902], [-2.641, -1.676, 13.932], [-7.627, -6.425, 13.961], [-6.636, -3.579, 13.968], [-5.631, -0.74, 13.964], [-11.644, -3.596, 15.453], [-8.629, 4.921, 15.47], [-10.647, -0.751, 15.451], [-9.645, -7.376, 15.471], [-6.625, -8.319, 15.483], [-8.646, -4.535, 15.485], [-7.648, -1.697, 15.474], [-3.609, 0.203, 15.499], [-9.644, 2.087, 15.479], [-6.636, 1.133, 15.478], [-5.626, -5.478, 15.491], [-4.624, -2.632, 15.495], [-6.631, -3.584, 17.015], [-3.618, -4.532, 16.995], [-8.644, 0.196, 16.995], [-7.64, -6.426, 17.007], [-4.619, -7.373, 16.991], [-9.649, -2.64, 16.992], [-4.626, 2.087, 17.01], [-5.622, -10.213, 17.009], [-10.648, -5.481, 16.99], [-5.63, -0.749, 17.027], [-2.614, -1.698, 17.015], [-7.639, 3.031, 17.005], [-5.628, -5.478, 18.542], [-10.647, -0.749, 18.536], [-7.636, -1.697, 18.544], [-6.633, -8.317, 18.539], [-11.65, -3.587, 18.533], [-8.639, -4.532, 18.537], [-3.622, 0.195, 18.559], [-8.643, 4.926, 18.549], [-9.648, -7.371, 18.539], [-4.621, -2.642, 18.562], [-9.641, 2.088, 18.556], [-6.634, 1.14, 18.545], [-6.622, -3.588, 20.087], [-3.616, -4.531, 20.095], [-8.642, 0.198, 20.082], [-7.635, -6.424, 20.067], [-4.623, -7.369, 20.067], [-9.647, -2.639, 20.066], [-4.629, 2.086, 20.08], [-5.632, -10.21, 20.085], [-10.657, -5.477, 20.075], [-5.62, -0.757, 20.107], [-2.618, -1.698, 20.113], [-7.647, 3.036, 20.097]]}}, {"contact_face": "(100)", "contact_strains_percent": [6.4, 0.3], "area_angstrom2": 91.1, "formula": "Ge98Os36Ti46", "electron_barrier_eV": 0.6, "hole_barrier_eV": 0.05, "interface_energy_J_per_m2": 0.94, "k_mesh": [4, 4, 1], "largest_force_eV_per_angstrom": 0.078, "relaxation_settled": true, "thickest_mixed_layer_angstrom": 0.3, "contact_atoms": 82, "contact_atoms_over_3.6_angstrom_from_the_semiconductors": 46, "structure_from_the_learned_potential": {"lattice_angstrom": [[8.027, 5.676, 0.0], [-8.027, 5.676, 0.0], [2.788, 3.746, 38.232]], "species": ["Ti", "Ti", "Ti", "Ti", "Ti", "Ti", "Ti", "Ti", "Ti", "Os", "Os", "Os", "Os", "Os", "Os", "Os", "Os", "Os", "Ti", "Ti", "Ti", "Ti", "Ti", "Ti", "Ti", "Ti", "Ti", "Ge", "Ge", "Ge", "Ge", "Ge", "Ge", "Ge", "Ge", "Ge", "Ge", "Ge", "Ge", "Ge", "Ge", "Ge", "Ge", "Ge", "Ge", "Ge", "Ge", "Ge", "Ge", "Ge", "Ge", "Ge", "Ge", "Ge", "Ge", "Ge", "Ge", "Ge", "Ge", "Ge", "Ge", "Ge", "Ge", "Ge", "Ge", "Ge", "Ge", "Ge", "Ge", "Ge", "Ge", "Ge", "Ge", "Ge", "Ge", "Ge", "Ge", "Ge", "Ge", "Ge", "Ge", "Ge", "Ge", "Ge", "Ge", "Ge", "Ge", "Ge", "Ge", "Ge", "Ge", "Ge", "Ge", "Ge", "Ge", "Ge", "Ge", "Ge", "Ge", "Ge", "Ge", "Ge", "Ge", "Ge", "Ge", "Ge", "Ge", "Ge", "Ge", "Ge", "Ge", "Ge", "Ge", "Ge", "Ge", "Ge", "Ge", "Ti", "Ge", "Ge", "Ge", "Ge", "Ge", "Ge", "Ge", "Ge", "Ti", "Ti", "Ti", "Ti", "Ti", "Ti", "Ti", "Ti", "Ti", "Os", "Os", "Os", "Os", "Os", "Os", "Os", "Os", "Os", "Ti", "Ti", "Ti", "Ti", "Ti", "Ti", "Ti", "Ti", "Ti", "Os", "Os", "Os", "Os", "Os", "Os", "Os", "Os", "Os", "Ti", "Ti", "Ti", "Ti", "Ti", "Ti", "Ti", "Ti", "Ti", "Os", "Os", "Os", "Os", "Os", "Os", "Os", "Os", "Os"], "cartesian_positions_angstrom": [[2.236, 5.469, -15.22], [-2.235, 4.845, -15.213], [-0.439, 7.385, -15.228], [0.441, 2.933, -15.193], [4.017, 7.997, -15.18], [4.908, 3.591, -15.208], [-4.918, 6.734, -15.188], [1.332, 9.908, -15.16], [6.694, 6.105, -15.132], [0.004, 5.172, -13.72], [0.888, 0.741, -13.588], [2.661, 3.261, -13.668], [1.793, 7.672, -13.667], [-1.82, 2.661, -13.632], [-0.882, 9.565, -13.631], [-2.647, 7.055, -13.707], [-4.436, 4.519, -13.636], [4.433, 5.783, -13.631], [0.362, 3.068, -12.194], [2.152, 5.43, -12.164], [-0.355, 7.303, -12.181], [-2.151, 5.002, -12.172], [4.844, 3.549, -12.194], [3.944, 7.932, -12.124], [6.593, 6.118, -12.014], [1.44, 9.83, -12.094], [-4.711, 6.712, -12.151], [1.094, 0.88, -10.889], [-0.908, 9.455, -10.942], [-1.9, 2.803, -10.816], [2.608, 3.189, -10.72], [-4.271, 4.546, -10.636], [4.265, 5.629, -10.517], [-2.436, 7.25, -10.371], [1.806, 7.545, -10.443], [0.011, 5.26, -10.382], [-0.849, 0.38, -9.435], [4.062, 4.435, -8.109], [-2.122, 8.438, -8.056], [-0.068, 9.848, -7.962], [0.024, 4.306, -8.04], [-1.903, 2.755, -8.106], [1.989, 8.446, -8.068], [-4.001, 4.175, -8.082], [2.079, 2.948, -8.094], [2.007, 7.095, -6.02], [-2.007, 7.095, -6.02], [6.02, 7.095, -6.02], [-6.02, 7.095, -6.02], [-4.013, 5.676, -6.02], [0.0, 0.0, -6.02], [0.0, 5.676, -6.02], [4.013, 5.676, -6.02], [-4.013, 4.257, -4.013], [0.0, 9.932, -4.013], [0.0, 4.257, -4.013], [4.013, 4.257, -4.013], [-2.007, 8.514, -4.013], [2.007, 2.838, -4.013], [2.007, 8.514, -4.013], [-2.007, 2.838, -4.013], [-2.007, 7.095, -2.007], [-6.02, 7.095, -2.007], [2.007, 7.095, -2.007], [6.02, 7.095, -2.007], [-8.027, 5.676, -2.007], [4.013, 5.676, -2.007], [-4.013, 5.676, -2.007], [0.0, 5.676, -2.007], [0.0, 9.932, 0.0], [4.013, 4.257, 0.0], [-4.013, 4.257, 0.0], [0.0, 4.257, 0.0], [2.007, 2.838, 0.0], [-2.007, 2.838, 0.0], [-2.007, 8.514, 0.0], [2.007, 8.514, 0.0], [-6.02, 7.095, 2.007], [6.02, 7.095, 2.007], [-2.007, 7.095, 2.007], [2.007, 7.095, 2.007], [4.013, 5.676, 2.007], [0.0, 5.676, 2.007], [-8.027, 5.676, 2.007], [-4.013, 5.676, 2.007], [4.013, 4.257, 4.013], [0.0, 4.257, 4.013], [0.0, 9.932, 4.013], [-4.013, 4.257, 4.013], [-2.007, 2.838, 4.013], [2.007, 8.514, 4.013], [2.007, 2.838, 4.013], [-2.007, 8.514, 4.013], [6.02, 7.095, 6.02], [2.007, 7.095, 6.02], [-6.02, 7.095, 6.02], [-2.007, 7.095, 6.02], [0.0, 5.676, 6.02], [-4.013, 5.676, 6.02], [4.013, 5.676, 6.02], [0.0, 0.0, 6.02], [3.98, 4.194, 7.963], [-1.976, 8.573, 7.962], [-0.027, 4.214, 8.016], [2.03, 8.555, 8.016], [0.025, 9.958, 8.034], [1.978, 2.811, 8.033], [-3.984, 4.304, 8.101], [-2.04, 2.792, 8.1], [3.922, 5.549, 9.96], [-1.916, 7.218, 9.96], [-0.065, 5.59, 10.02], [2.069, 7.177, 10.017], [0.015, 11.324, 10.073], [1.984, 1.44, 10.069], [-3.948, 5.82, 10.101], [5.951, 6.947, 10.094], [1.013, 6.386, 12.23], [3.553, 4.659, 12.321], [-1.539, 8.116, 12.32], [0.072, 10.682, 12.513], [1.957, 2.102, 12.504], [2.656, 8.71, 12.576], [-0.641, 4.069, 12.576], [-3.372, 5.819, 12.619], [5.399, 6.955, 12.619], [-0.314, 1.689, 13.905], [-5.694, 5.414, 13.904], [-3.004, 3.549, 13.896], [-3.851, 8.051, 13.924], [5.866, 4.723, 13.92], [1.504, 4.221, 14.036], [0.512, 8.555, 14.03], [-1.199, 6.108, 14.08], [3.218, 6.668, 14.077], [1.909, 1.964, 15.442], [0.109, 10.81, 15.438], [-3.467, 5.76, 15.454], [5.487, 7.013, 15.456], [-0.772, 3.853, 15.466], [2.791, 8.919, 15.462], [1.01, 6.385, 15.508], [3.704, 4.482, 15.521], [-1.687, 8.291, 15.519], [-0.33, 1.658, 16.979], [-5.683, 5.441, 16.976], [-3.006, 3.549, 16.983], [-3.904, 7.958, 17.014], [5.916, 4.816, 17.01], [1.451, 4.179, 17.036], [0.562, 8.594, 17.026], [3.236, 6.707, 17.037], [-1.222, 6.067, 17.04], [2.793, 8.909, 18.49], [-3.454, 5.753, 18.49], [-1.671, 8.276, 18.521], [5.471, 7.014, 18.491], [-0.775, 3.858, 18.503], [1.008, 6.381, 18.534], [0.116, 10.802, 18.48], [1.9, 1.968, 18.49], [3.685, 4.489, 18.524], [-3.007, 3.548, 20.007], [-1.224, 6.069, 20.04], [0.56, 8.592, 20.024], [-0.33, 1.657, 20.01], [1.45, 4.176, 20.05], [3.235, 6.699, 20.033], [-5.683, 5.442, 20.001], [-3.901, 7.962, 20.038], [5.909, 4.81, 20.027], [2.793, 8.904, 21.524], [-3.452, 5.756, 21.541], [-1.672, 8.276, 21.562], [5.467, 7.011, 21.542], [-0.774, 3.857, 21.557], [1.006, 6.376, 21.57], [0.115, 10.802, 21.523], [1.899, 1.973, 21.553], [3.679, 4.488, 21.573]]}, "structure_relaxed_in_r2scan": {"lattice_angstrom": [[8.027, 5.676, 0.0], [-8.027, 5.676, 0.0], [2.783, 3.793, 38.053]], "species": ["Ti", "Ti", "Ti", "Ti", "Ti", "Ti", "Ti", "Ti", "Ti", "Os", "Os", "Os", "Os", "Os", "Os", "Os", "Os", "Os", "Ti", "Ti", "Ti", "Ti", "Ti", "Ti", "Ti", "Ti", "Ti", "Ge", "Ge", "Ge", "Ge", "Ge", "Ge", "Ge", "Ge", "Ge", "Ge", "Ge", "Ge", "Ge", "Ge", "Ge", "Ge", "Ge", "Ge", "Ge", "Ge", "Ge", "Ge", "Ge", "Ge", "Ge", "Ge", "Ge", "Ge", "Ge", "Ge", "Ge", "Ge", "Ge", "Ge", "Ge", "Ge", "Ge", "Ge", "Ge", "Ge", "Ge", "Ge", "Ge", "Ge", "Ge", "Ge", "Ge", "Ge", "Ge", "Ge", "Ge", "Ge", "Ge", "Ge", "Ge", "Ge", "Ge", "Ge", "Ge", "Ge", "Ge", "Ge", "Ge", "Ge", "Ge", "Ge", "Ge", "Ge", "Ge", "Ge", "Ge", "Ge", "Ge", "Ge", "Ge", "Ge", "Ge", "Ge", "Ge", "Ge", "Ge", "Ge", "Ge", "Ge", "Ge", "Ge", "Ge", "Ge", "Ge", "Ge", "Ti", "Ge", "Ge", "Ge", "Ge", "Ge", "Ge", "Ge", "Ge", "Ti", "Ti", "Ti", "Ti", "Ti", "Ti", "Ti", "Ti", "Ti", "Os", "Os", "Os", "Os", "Os", "Os", "Os", "Os", "Os", "Ti", "Ti", "Ti", "Ti", "Ti", "Ti", "Ti", "Ti", "Ti", "Os", "Os", "Os", "Os", "Os", "Os", "Os", "Os", "Os", "Ti", "Ti", "Ti", "Ti", "Ti", "Ti", "Ti", "Ti", "Ti", "Os", "Os", "Os", "Os", "Os", "Os", "Os", "Os", "Os"], "cartesian_positions_angstrom": [[2.236, 5.426, -15.087], [-2.227, 4.799, -15.09], [-0.43, 7.334, -15.094], [0.447, 2.892, -15.089], [4.02, 7.948, -15.062], [4.917, 3.545, -15.084], [-4.903, 6.689, -15.088], [1.338, 9.856, -15.05], [6.693, 6.059, -15.016], [0.001, 5.124, -13.575], [0.9, 0.692, -13.515], [2.666, 3.216, -13.565], [1.801, 7.631, -13.538], [-1.818, 2.614, -13.541], [-0.874, 9.524, -13.532], [-2.63, 7.006, -13.581], [-4.429, 4.48, -13.539], [4.422, 5.748, -13.541], [0.364, 2.956, -12.13], [2.191, 5.361, -12.061], [-0.37, 7.273, -12.084], [-2.194, 4.88, -12.064], [4.826, 3.552, -12.094], [4.013, 7.916, -12.021], [6.616, 6.066, -11.94], [1.431, 9.814, -12.021], [-4.727, 6.682, -12.11], [1.155, 0.811, -10.768], [-0.909, 9.42, -10.82], [-1.818, 2.666, -10.589], [2.567, 3.082, -10.544], [-4.326, 4.526, -10.5], [4.327, 5.638, -10.433], [-2.529, 7.131, -10.376], [1.838, 7.545, -10.439], [-0.007, 5.123, -10.413], [-0.699, 0.215, -9.363], [4.128, 4.485, -8.085], [-2.174, 8.362, -8.069], [-0.08, 9.69, -7.868], [0.026, 4.334, -8.028], [-1.936, 2.852, -8.05], [1.991, 8.39, -8.066], [-4.053, 4.173, -8.026], [2.123, 3.057, -8.038], [2.007, 7.095, -6.02], [-2.007, 7.095, -6.02], [6.02, 7.095, -6.02], [-6.02, 7.095, -6.02], [-4.013, 5.676, -6.02], [0.0, 0.0, -6.02], [0.0, 5.676, -6.02], [4.013, 5.676, -6.02], [-4.013, 4.257, -4.013], [0.0, 9.932, -4.013], [0.0, 4.257, -4.013], [4.013, 4.257, -4.013], [-2.007, 8.514, -4.013], [2.007, 2.838, -4.013], [2.007, 8.514, -4.013], [-2.007, 2.838, -4.013], [-2.007, 7.095, -2.007], [-6.02, 7.095, -2.007], [2.007, 7.095, -2.007], [6.02, 7.095, -2.007], [-8.027, 5.676, -2.007], [4.013, 5.676, -2.007], [-4.013, 5.676, -2.007], [0.0, 5.676, -2.007], [0.0, 9.932, 0.0], [4.013, 4.257, 0.0], [-4.013, 4.257, 0.0], [0.0, 4.257, 0.0], [2.007, 2.838, 0.0], [-2.007, 2.838, 0.0], [-2.007, 8.514, 0.0], [2.007, 8.514, 0.0], [-6.02, 7.095, 2.007], [6.02, 7.095, 2.007], [-2.007, 7.095, 2.007], [2.007, 7.095, 2.007], [4.013, 5.676, 2.007], [0.0, 5.676, 2.007], [-8.027, 5.676, 2.007], [-4.013, 5.676, 2.007], [4.013, 4.257, 4.013], [0.0, 4.257, 4.013], [0.0, 9.932, 4.013], [-4.013, 4.257, 4.013], [-2.007, 2.838, 4.013], [2.007, 8.514, 4.013], [2.007, 2.838, 4.013], [-2.007, 8.514, 4.013], [6.02, 7.095, 6.02], [2.007, 7.095, 6.02], [-6.02, 7.095, 6.02], [-2.007, 7.095, 6.02], [0.0, 5.676, 6.02], [-4.013, 5.676, 6.02], [4.013, 5.676, 6.02], [0.0, 0.0, 6.02], [3.975, 4.185, 7.945], [-1.967, 8.586, 7.945], [-0.029, 4.218, 8.009], [2.037, 8.552, 8.009], [0.034, 9.947, 8.005], [1.974, 2.824, 8.005], [-3.974, 4.302, 8.1], [-2.044, 2.792, 8.101], [3.886, 5.485, 9.967], [-1.878, 7.284, 9.966], [-0.078, 5.571, 10.024], [2.088, 7.2, 10.025], [0.023, 11.319, 10.021], [1.984, 1.452, 10.022], [-3.905, 5.897, 10.023], [5.913, 6.873, 10.024], [1.006, 6.384, 12.219], [3.586, 4.617, 12.331], [-1.577, 8.152, 12.33], [0.077, 10.74, 12.439], [1.933, 2.031, 12.44], [2.654, 8.717, 12.525], [-0.644, 4.053, 12.526], [-3.467, 5.762, 12.489], [5.477, 7.011, 12.49], [-0.298, 1.689, 13.933], [-5.718, 5.405, 13.933], [-3.008, 3.548, 13.888], [-3.872, 8.008, 13.919], [5.882, 4.762, 13.916], [1.505, 4.202, 14.013], [0.505, 8.567, 14.011], [-1.242, 6.098, 14.047], [3.253, 6.672, 14.047], [1.907, 1.965, 15.442], [0.104, 10.804, 15.439], [-3.477, 5.744, 15.437], [5.487, 7.025, 15.435], [-0.77, 3.865, 15.45], [2.781, 8.905, 15.447], [1.005, 6.384, 15.466], [3.704, 4.488, 15.473], [-1.694, 8.28, 15.471], [-0.331, 1.658, 16.955], [-5.685, 5.435, 16.955], [-3.008, 3.547, 16.951], [-3.904, 7.956, 16.971], [5.915, 4.814, 16.967], [1.45, 4.179, 16.993], [0.56, 8.591, 16.988], [3.237, 6.705, 16.992], [-1.226, 6.064, 16.995], [2.791, 8.908, 18.465], [-3.459, 5.753, 18.462], [-1.675, 8.277, 18.475], [5.47, 7.018, 18.459], [-0.779, 3.862, 18.469], [1.005, 6.384, 18.48], [0.113, 10.803, 18.46], [1.897, 1.968, 18.466], [3.683, 4.492, 18.478], [-3.007, 3.545, 19.968], [-1.225, 6.069, 19.988], [0.56, 8.592, 19.978], [-0.33, 1.656, 19.969], [1.452, 4.177, 19.997], [3.235, 6.698, 19.979], [-5.684, 5.44, 19.966], [-3.9, 7.962, 19.983], [5.911, 4.808, 19.971], [2.791, 8.905, 21.482], [-3.452, 5.758, 21.492], [-1.673, 8.275, 21.498], [5.463, 7.012, 21.485], [-0.774, 3.86, 21.494], [1.005, 6.377, 21.498], [0.115, 10.804, 21.478], [1.898, 1.977, 21.498], [3.678, 4.489, 21.506]]}}], "notes_on_the_results": {"notes": ["the search could add or remove atoms at the chemical potentials given, as if from a reservoir, and the interface energy includes what that gained; had the two crystals been their only source, with pure elements left over, the same cells would give 1.81 J/m², or less if those elements reacted in turn"]}, "run_times": ["structure search with the learned potential PET-MAD, 6 runs (91 to 227 atoms): 443 to 1,150 s each on 16 vCPUs (AMD EPYC, Intel Xeon).", "r²SCAN relaxation in our DFT code, 2 runs (185 to 227 atoms): 131 to 544 s each on 60 vCPUs (AMD EPYC, Intel Xeon).", "r²SCAN single point in our DFT code (185 atoms): 424 s on 60 vCPUs (Intel Xeon).", "r²SCAN single point in our DFT code, 2 runs (180 to 227 atoms): 198 to 506 s each on 60 vCPUs (Intel Xeon).", "r²SCAN relaxation in our DFT code (180 atoms): 877 s on 16 vCPUs (Intel Xeon)."]}